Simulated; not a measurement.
{"formula": "La4Sn2O", "space_group": "I4/mmm", "property": "relaxed structure and formation energy", "method": {"name": "r²SCAN", "program": "dft", "known_error": "On alloys and other crystals with few anions or none in our tests, it missed measured formation enthalpies by 0.05 eV per atom and volumes by 1.5% on average. Its competing phases and elements may have used one too. Put on one zero, their energies agreed within 0.13 meV per atom in nine of ten, but about one magnetic run in fifty ended in another state."}, "notes": ["A learned potential took the relaxation's first steps, and DFT finished it. No distortion of lower symmetry was looked for, except any that an order of spins or orbitals brings, so the crystal may be unstable against one.", "The values with spin–orbit coupling rest on a further run, with no atom moved and the spins started along c. All the others leave it out.", "The hull is built from a list of measured and predicted phases of these elements, in the same method. Most of those were relaxed by a learned potential and then loosely by DFT, which in a few left the potential's cell as it was.", "The states at the Fermi level are averaged over about 0.1 eV.", "A label such as La1 counts that element's sites, in the structure's order.", "The formation energy is relative to double hcp La, grey Sn and O₂ molecules.", "Our list of phases has no other structure of this formula, so none was compared.", "r²SCAN can give a metal moments that are too large, or that the real one lacks, and can choose the wrong order."], "structure": {"cell": {"a": 4.851, "c": 17.877}, "sites": [["La", "4c", 0, 0.5, 0], ["La", "4e", 0, 0, 0.1767], ["Sn", "4e", 0, 0, 0.3624], ["O", "2a", 0, 0, 0]], "relaxed_in": "r²SCAN", "before_relaxation": {"source": "a calculated one from the Alexandria database", "space_group": "I4/mmm", "cell": {"a": 4.863, "c": 17.754}, "sites": [["La", "4c", 0, 0.5, 0], ["La", "4e", 0, 0, 0.1765], ["Sn", "4e", 0, 0, 0.3622], ["O", "2a", 0, 0, 0]]}}, "values": {"formation_energy_eV_per_atom": -1.487, "energy_above_hull_meV_per_atom": 34, "cohesive_energy_eV_per_atom": 5.07, "band_gap_eV": 0.0, "states_at_fermi_level_per_eV_per_atom": 0.47, "unenhanced_sommerfeld_coefficient_mJ_per_K2_per_mol_of_atoms": 1.1, "density_g_per_cm3": 6.39, "volume_Å3_per_atom": 30.05, "magnetic_order": "ferromagnetic", "kind_of_order_is_decided_in_this_method": true, "net_moment_μB_per_formula_unit": 1.54, "formation_energy_with_spin_orbit_eV_per_atom": -1.49, "band_gap_with_spin_orbit_eV": 0.0, "states_at_fermi_level_with_spin_orbit_per_eV_per_atom": 0.46, "dimensions_of_bonding": 3, "is_polar": false, "nearest_neighbours_Å": {"La–O": 2.43, "La–Sn": 3.32}, "neighbours": {"La1": "2 O at 2.43 Å (180° apart), 8 La (4 at 3.43 and 4 at 3.98 Å) and 4 Sn at 3.45 Å", "La2": "1 O at 3.16 Å, 5 Sn (1 at 3.32 and 4 at 3.50 Å) and 4 La at 3.98 Å", "Sn": "9 La (1 at 3.32, 4 at 3.45 and 4 at 3.50 Å)", "O": "6 La (4 at 2.43 and 2 at 3.16 Å)"}, "lowest_mixture_of_other_formulas": [{"formula": "La5Sn3O", "space_group": "I4/mcm", "share_of_atoms": 0.643, "formation_energy_eV_per_atom": -1.433, "structure_is_by_analogy": true}, {"formula": "La3SnO", "space_group": "Pm-3m", "share_of_atoms": 0.357, "formation_energy_eV_per_atom": -1.679, "structure_is_from": "Alexandria"}], "energy_above_that_mixture_meV_per_atom": 34}, "notes_on_the_results": {"notes": ["The relaxed crystal is itself among the listed phases, one from Alexandria."]}, "run_times": {"relaxation_and_ground_state": ["The learned potential PET-MAD, first guess at the structure, which DFT may not use (7 atoms): 9 s on 4 vCPUs (Intel Xeon).", "r²SCAN single point, 10 runs: from 6 s (7 atoms, 144 k-points, light settings) to 41 s (14 atoms, 72 k-points, spin-polarised, light settings) on 4 vCPUs (AMD EPYC), summing to 3.1 min.", "r²SCAN single point, 3 runs (14 atoms, spin-polarised): from 11 s to 17 s (both of those: 100 k-points, light settings) on 16 vCPUs (AMD EPYC), summing to 44 s.", "r²SCAN relaxation, 2 runs (spin-polarised): 12 s (7 atoms, 243 k-points, 4 steps) and 23 s (14 atoms, 128 k-points, 5 steps) on 16 vCPUs (AMD EPYC).", "r²SCAN single point with band energies (7 atoms, 392 k-points, bands at 127 k-points, spin-polarised): 17 s on 16 vCPUs (AMD EPYC).", "r²SCAN single point with density of states (7 atoms, 147 k-points, 1,176-point k-mesh for the density of states, spin-polarised): 8 s on 16 vCPUs (AMD EPYC).", "r²SCAN+SOC single point with density of states (7 atoms, 147 k-points, 1,176-point k-mesh for the density of states): 62 s on 16 vCPUs (AMD EPYC).", "Together these used 57 vCPU-minutes."]}}